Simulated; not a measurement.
{"formula": "Y2Fe5Si4", "space_group": "Fmmm", "property": "magnetocrystalline anisotropy and orbital moments", "method": {"name": "r²SCAN with spin–orbit coupling, in the projected form, by second variation, summed by tetrahedra, without the spins' canting", "program": "dft", "known_error": "On 20 ferromagnetic metals in our tests, given their measured structures and orders, it had the measured easy direction for 16 and the anisotropy constant within a factor of two for 10, but another order can reverse its sign. r²SCAN has no unique form for spins that can tilt. On 60 random magnets with small cells, in the DFT code but with smearing, older PAW data and coarser k-meshes, the spin–orbit part in its multicollinear form, which we trust less, differed from the projected form's by a median of 21%, and had the other sign for 6."}, "notes": ["The anisotropy is for 0 K, and includes the dipolar energy. We haven't tested the orbital moments against measurements.", "The remaining notes are on the crystal's structure and ground state.", "r²SCAN puts the magnetic metals Cr, Fe and Co too low in energy beside many of their compounds, so one that has been made can seem unstable, most of all where that element is among its competing phases.", "r²SCAN can give a metal moments that are too large, or that the real one lacks, and can choose the wrong order."], "structure": {"cell": {"a": 5.356, "b": 9.269, "c": 13.567}, "sites": [["Y", "8i", 0, 0, 0.3624], ["Fe", "4a", 0, 0, 0], ["Fe", "8e", 0.25, 0.25, 0], ["Fe", "8f", 0.25, 0.25, 0.25], ["Si", "16m", 0, 0.1475, 0.1338]], "relaxed_in": "r²SCAN", "starting_structure": "a calculated one from the Alexandria database"}, "values": {"anisotropy_constant_MJ_per_m3": 0.22, "anisotropy_energy_meV_per_magnetic_atom": 0.046, "easy_axis": "a", "hard_axis": "b", "direction_is_clear_of_the_k_point_error": true, "spin_magnetisation_T": 0.17, "orbital_moments_μB": {"spins along a": {"Fe1": 0.032, "Fe2": 0.06, "Fe3": 0.051}, "spins along c": {"Fe1": 0.058, "Fe2": 0.065, "Fe3": 0.043}}}, "ground_state": {"method": "r²SCAN", "program": "dft", "energy_above_hull_meV_per_atom": 117, "magnetic_order": "ferrimagnetic"}, "notes_on_the_results": {"notes": ["In the calculated order, spins are parallel out to 2.68 Å, and opposed in all of the Fe2–Fe3 pairs at 3.39 Å and in all of the Fe1–Fe3 pairs at 4.32 Å. An element's sites are numbered as they come in the structure. The real crystal's pattern can be another.", "Spin–orbit coupling is added to the collinear state by second variation. In r²SCAN the spin moments within atomic spheres are Y −0.07, Fe1 1.89, Fe2 2.59, Fe3 −1.95 μB.", "The easiest direction is a. Spins along c cost 0.046 meV per magnetic atom more, and along b, the hardest, 0.068. The barrier between the first two is K = 0.217 MJ/m³, to within about 0.011 from the k-points and how they are summed.", "In meV per magnetic atom, the energy along c less that along a is made of −0.019 from spin–orbit coupling in second variation with smearing, +0.001 from removing the smearing and +0.063 from the dipolar fields between the atoms (without a sample's shape). Half the change in each element's spin–orbit energy is Y +0.012, Fe −0.031, Si +0.000. That splits what two elements cause together equally between them, and would add up to the first part if second order were exact.", "Orbital moments are means over a site's atoms, projected on orthogonalised (Löwdin) atomic orbitals, in second variation, and positive where parallel to the atom's spin.", "The anisotropy field 2|K|/M would be 3.17 T and the hardness 3.04, but no field, magnetic hardness or energy product is given as a value where μ₀M is under 0.2 T.", "The dipolar part is summed over the spin density of the run without spin–orbit coupling. It leaves out each atom's field on itself, taking an atom to be all the points that lie nearest to it. With touching spheres as the atoms, it would be +0.060 meV per magnetic atom, in place of +0.063.", "In its projected form, r²SCAN sees the spin density only along the direction that is being tested, so a tilt of the spins away from that direction has no exchange field. Symmetry lets the spins cant when they lie along some of these directions. The projected form leaves out the energy of that canting, which can exceed the whole anisotropy, and reverse its sign.", "The finest k-mesh has 1,960 points. The directions' energies are summed on it by tetrahedra, which have no smearing but converge more slowly with the k-mesh. The density, the spin and orbital moments and the elements' shares have a Gaussian smearing of 0.1 eV. The PAW data and the cutoff, of 561 eV, are the defaults of the DFT code."]}, "run_times": {"this_property": ["r²SCAN single point (11 atoms, 245 k-points, spin-polarised): 28 s on 4 vCPUs (Intel Xeon).", "NumPy and SciPy, dipolar sum over the spin density: 7 s on 4 vCPUs (Intel Xeon).", "r²SCAN single point with force-theorem magnetic anisotropy, continued from the converged state (11 atoms, 245 k-points, 1,960-point k-mesh for the non-self-consistent bands, spin-polarised): 3.5 min on 4 vCPUs (Intel Xeon).", "Together these used 16 vCPU-minutes."]}}